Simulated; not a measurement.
{"formula": "MgCu6Al2", "space_group": "C2/c", "property": "plasma frequency and Fermi velocity", "method": {"name": "r²SCAN", "program": "The DFT code and BoltzTraP2 26.3.1", "known_error": "In our tests on 28 metals, its plasma frequencies missed the measured ones by 13% in the median and were mostly too high, most of all in the magnets Fe and FeSn, at 1.7 and 2.6 times the measured."}, "notes": ["BoltzTraP2 interpolated the bands from 5561 irreducible k-points. The sums over the Fermi surface are at 300 K, without spin–orbit coupling. The plasma frequency is Drude's, unscreened. All electrons are taken to have one mean free path λ, which isn't calculated. Correlations that make electrons heavier are left out."], "structure": {"cell": {"a": 12.068, "b": 8.69, "c": 4.451, "beta": 97.95}, "sites": [["Mg", "4e", 0, 0.1211, 0.25], ["Cu", "8f", 0.0546, 0.3782, 0.5373], ["Cu", "8f", 0.1225, 0.1318, 0.801], ["Cu", "8f", 0.2283, 0.1227, 0.3564], ["Al", "8f", 0.1632, 0.3736, 0.0931]], "relaxed_in": "r²SCAN", "starting_structure": "a calculated one from the Alexandria database"}, "values": {"plasma_frequency_eV": 6.59, "rms_fermi_velocity_1e5_m_per_s": 9.33, "resistivity_times_mean_free_path_1e-16_ohm_m2": 11.0, "lowest_plasma_frequency_eV": 6.09, "highest_plasma_frequency_eV": 6.94, "resistivity_times_mean_free_path_along_best_axis_1e-16_ohm_m2": 9.74, "resistivity_times_mean_free_path_along_worst_axis_1e-16_ohm_m2": 12.5}, "ground_state": {"method": "r²SCAN", "program": "dft", "energy_above_hull_meV_per_atom": 76, "magnetic_order": "none"}, "notes_on_the_results": {"notes": ["The plasma frequency is 6.94 eV at 4° from the normal to the ab plane, 6.72 along b and 6.09 at 4° from a, with a root mean square of 6.59. On their own k-mesh, these sums have 0.25 states per eV and atom at the Fermi level.", "The resistivity times λ is 9.74 × 10⁻¹⁶ Ω m² normal to the ab plane, 11.0 along b and 12.5 along a, with a harmonic mean of 11.0."]}, "run_times": {"this_property": ["r²SCAN single point with band energies, 22 runs (18 atoms, 243 k-points): from 16 s (bands at 98 k-points) to 1.8 min (bands at 556 k-points) on 16 vCPUs, summing to 20 min.", "BoltzTraP2, band interpolation and Boltzmann transport, 4 runs (18 atoms, 8 bands): from 11 s (271 irreducible k-points) to 33 s (1,972 irreducible k-points) on 4 vCPUs (AMD EPYC), summing to 70 s.", "BoltzTraP2, band interpolation and Boltzmann transport (18 atoms, 8 bands, 5,561 irreducible k-points): 71 s on 32 vCPUs (AMD EPYC).", "Together these used 5.9 vCPU-hours."]}}